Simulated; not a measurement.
{"property": "core-level binding energies and their shifts (XPS)", "surface": "zinc-blende ZnS(110), with one H₂S for each top Zn, a third of them split into SH and H", "species": "HNMe2 (dimethylamine), after a reaction on the surface. It has become C2H8N (with H from the slab, with no bond to the surface). Within the slab 1 S–H bond opened.", "structure_from": "r²SCAN+rVV10 in our DFT code relaxed it, after a search with a learned potential. That search was for the whole adsorbate and met this product on the way, so other products may lie lower, and the barrier to it wasn't calculated. In that functional it lies at -1.27 eV from the clean slab and the free adsorbate.", "slab": "The slab was cut from the bulk crystal, with 5 atomic layers and a bare, relaxed back. The lowest 2 are held. The top's arrangement is the lowest in DFT of several that annealing with the learned potential PET-MAD-S proposed. Here its cell has 30 Zn, 36 S, 19 H, 2 C and N in all, on 1.22 nm², which makes 0.82 of the added species per nm². Its whole H₂S molecules would probably leave at the temperatures of deposition. The clean face is metastable, as a rearranged form of a slab of 78 atoms lies about 0.1 eV lower in r²SCAN+rVV10.", "definition": "A binding energy is the energy that takes one electron out of that atom's core shell, with the other electrons relaxed and the nuclei held, as in the main line of an X-ray photoelectron spectrum (XPS). It counts from the clean face's vacuum level, with the substrate's own lines held where they are on the clean face, as spectra are aligned in practice. A measured spectrum counts from the sample's Fermi level, and so lies several eV lower, so it's the distances between the lines here, the substrate's included, that compare with one. A shift is this line less the other, so that a positive one is a higher binding energy. Its initial-state part is the change in the depth of the shell's Kohn–Sham level without a hole, and its final-state part is the rest, which is negative where the hole is better screened. Satellites, multiplets and vibrations are left out.", "method": "Plane-wave PAW DFT in VASP 6.6.1, in r²SCAN, HSE06 and PBEsol, all on that one structure, with a cutoff of 450 eV, real-space projectors, Gaussian smearing of 0.05 eV, a shifted 2×2 mesh, and the Coulomb kernel cut off across the vacuum. The PAW files are Zn, S_GW, H, C and N_GW. Each energy is the difference of two self-consistent total energies, with and without the hole (ΔSCF). The hole is spherical and has no spin, and the rest of the core is frozen. The runs have no spin. The electron leaves the slab. Our own classical correction turns the thin slab, with a hole in every cell, into a thick solid with one hole. It treats the hole as a charge in a layered dielectric (after Komsa and Pasquarello, Phys. Rev. Lett. 110, 095505, 2013), whose permittivity is the slab's own answer to a field in r²SCAN. With a hole the bands' fillings are held, with few or no empty bands, so VASP's warnings of too few bands and of their order are expected. The energy is minimised until a step gains under 3 meV, or for at most 16 steps (twice, if those still gain over 30), in PBEsol from the ground state's orbitals, and then in each other functional from the last one's. That aims at the state which grows out of the ground state, though where the hole pulls an empty level down, electrons can drift into it. HSE06 took one point of that mesh, plus r²SCAN's change from there to the whole mesh. Charges are Bader's, from critic2, and count the hole's own. They're only a rough guide to a shift, since a hole makes its atom's basin swell, and the border between two atoms of one element moves easily. So a species' gain of Bader electrons overstates what the hole draws from the slab, most of all where its atom is bonded to the surface. A bond here is a distance within about 0.4 Å of the sum of two covalent radii.", "scale": "The calculation gives only differences, so each functional is made to match one measured line of each element, which no shift depends on: N 1s at 405.52 eV in NH3 gas (as given by Jana and Herbert, 2023); C 1s at 290.84 eV in CH4 gas (as given by Wang and Chong, 2025); S 2p3/2 at 170.2 eV in H2S gas (as given by Jolly, 1980); Zn 2p3/2 at 1021.8 eV from the Fermi level in zinc (as given by the X-Ray Data Booklet), with HSE06 made to match r²SCAN on ZnMe2 gas instead. ", "known_errors": "Our lab check was on bare and ended faces of Si, Ge, diamond and SiC, small organic molecules on Si and Ge, and bare III–V faces. r²SCAN missed 31 measured shifts between two lines of one element in one sample by 0.12 eV on average, or 25% of their mean size (HSE06 by 0.12 eV and PBEsol by 0.14 eV), and by 0.6 at most, and had the right sign in 24 of the 25 of 0.2 eV or more. It missed 6 distances between lines of unlike elements by 0.17 eV on average, or 0.06% (HSE06 by 0.16 eV and PBEsol by 0.24 eV), and by 0.3 at most. In a change of those from one species or surface to another it missed by 0.23 eV, or 25% of the changes' mean size. That met our own marks. It had no case like this one, with such a species on this sort of substrate, so these values' errors may be larger. The scale of Zn is set in a metallic crystal, and carries over to other materials less well. On such scales r²SCAN's binding energies of gases were off from measurements by -0.1 to +0.1 eV for Sn, -1.2 to -0.3 eV for Ti, -1.1 to -0.3 eV for Cr, +0.3 to +0.4 eV for Fe and +0.2 to +0.9 eV for Co (at most 0.3%), and no other element was tested. A distance between such a line and another element's has that error too, and shifts between like compounds should be surer. On the molecules by which we chose the PAW files, r²SCAN's shifts differed on average from those of all-electron PySCF, whose whole core relaxes, by 0.04 eV for N (1%; 8 molecules; 0.02 eV in the final-state part alone), 0.05 eV for C (1%; 10 molecules; 0.03 eV in the final-state part alone), 0.29 eV for S (6%; 6 molecules; 0.05 eV in the final-state part alone) and 0.14 eV for Zn (6%; 3 molecules; 0.29 eV in the final-state part alone). In tests on a few insulators and semiconductors, a line moved by 0.03 eV on average and 0.16 at most with the holes twice as far apart, at the same coverage (21 holes, in PBEsol); by 0.03 eV on average and 0.10 at most with a thicker slab (9 holes, in PBEsol); by 0.01 eV on average and 0.08 at most with a finer k-mesh (15 holes, in PBEsol); by 0.03 eV on average and 0.13 at most with a cutoff of 600 eV and exact projectors (9 holes, in r²SCAN). Between our thin slabs of one compound, the distance of the substrate's own lines from each other varies by up to about 0.4 eV (0.7 in SrTiO₃). No shift of a surface species from a free molecule was checked against measurements, and such a one also has the error of the face's vacuum level. The lines are for this coverage, and include the field of the species in the other cells. In three PBEsol tests outside metals, a quarter of the coverage moved a line by 0.14 to 0.37 eV, or 14 to 27% of the species' change to the vacuum level. A line also depends on its structure: bonds 0.02 Å shorter moved one molecule's Hf 4f by 0.22 eV.", "substrate": {"about": "Its own lines are of a hole on one atom near the clean slab's middle, which is only 6 Å under its outermost atoms, moved by their initial-state shifts to the mean of that element's atoms there.", "binding_energy_eV": {"Zn 2p3/2": {"r²SCAN": 1026.57, "HSE06": 1026.63, "PBEsol": 1026.46}, "S 2p3/2": {"r²SCAN": 166.37, "HSE06": 166.36, "PBEsol": 166.47}}, "electronic_permittivity_in_the_slab's_middle_in_r²SCAN": 5.4, "change_of_the_vacuum_level_from_the_clean_face's_in_r²SCAN_eV": -0.58}, "lines": [{"line": "N 1s", "atom": "N1", "which_is": "N in C2H8N (which has no bond to the surface), bonded to 2 H and 2 C", "atoms_like_it_with_itself": 1, "bond_lengths_ang": {"H": [1.02, 1.08], "C": [1.48, 1.48]}, "hydrogen_bonds": ["donated to S, 1.99 Å from the H", "donated to S, 2.68 Å from the H"], "height_over_the_clean_face's_outermost_heavy_atom_ang": 1.0, "binding_energy_eV": {"r²SCAN": 406.74, "HSE06": 406.83, "PBEsol": 406.67}, "shifts": [{"from": "free HNMe2's N bonded to H and 2 C", "eV": {"r²SCAN": 1.88, "HSE06": 1.96, "PBEsol": 1.71}, "initial-state_part_in_r²SCAN_eV": 3.68, "final-state_part_in_r²SCAN_eV": -1.8}], "in_r²SCAN": {"bader_charge_without_and_with_the_hole_e": [-1.21, -1.24], "species'_gain_of_bader_electrons_with_the_hole": 0.25, "correction_for_the_hole's_images_already_included_eV": 2.85}}, {"line": "C 1s", "atom": "C2", "which_is": "C in C2H8N (which has no bond to the surface), bonded to 3 H and N", "atoms_like_it_with_itself": 2, "bond_lengths_ang": {"H": [1.09, 1.09, 1.09], "N": [1.48]}, "height_over_the_clean_face's_outermost_heavy_atom_ang": 1.7, "binding_energy_eV": {"r²SCAN": 291.59, "HSE06": 291.64, "PBEsol": 291.48}, "shifts": [{"from": "free HNMe2's C bonded to 3 H and N", "eV": {"r²SCAN": 0.19, "HSE06": 0.23, "PBEsol": 0.07}, "initial-state_part_in_r²SCAN_eV": 1.6, "final-state_part_in_r²SCAN_eV": -1.41}], "in_r²SCAN": {"bader_charge_without_and_with_the_hole_e": [0.24, -0.81], "species'_gain_of_bader_electrons_with_the_hole": 0.15, "range_of_the_like_atoms'_initial-state_shifts_from_this_one_eV": [0.0, 0.18], "correction_for_the_hole's_images_already_included_eV": 2.96}}, {"line": "S 2p3/2", "atom": "S3", "which_is": "surface S bonded to H and Zn", "atoms_like_it_with_itself": 1, "bond_lengths_ang": {"H": [1.35], "Zn": [2.29]}, "hydrogen_bonds": ["donated to S, 2.66 Å from the H", "accepted from N, 1.99 Å from the H"], "height_over_the_clean_face's_outermost_heavy_atom_ang": 0.3, "binding_energy_eV": {"r²SCAN": 166.6, "HSE06": 166.57, "PBEsol": 166.62}, "shifts": [{"from": "the substrate's own line", "eV": {"r²SCAN": 0.23, "HSE06": 0.21, "PBEsol": 0.15}, "initial-state_part_in_r²SCAN_eV": -0.58, "final-state_part_in_r²SCAN_eV": 0.81}], "in_r²SCAN": {"bader_charge_without_and_with_the_hole_e": [-0.56, -0.34], "correction_for_the_hole's_images_already_included_eV": 2.69}}], "agreement_of_the_functionals": {"shifts_whose_sign_they_agree_on": 2, "shifts_whose_sign_they_disagree_on": 0, "other_shifts_within_0.1_eV_of_zero_in_one_or_more": 1, "their_mean_span": "0.16 eV, or 21% of the shifts' mean size"}, "clean_face's_top_atoms'_binding_energies_in_r²SCAN_eV": ["S bonded to 2 H and Zn, 0.1 Å deep: 168.48", "S bonded to H and Zn, 0.0 Å deep: 166.49", "S bonded to H and 3 Zn, 2.2 Å deep: 167.68", "S bonded to 3 Zn, 1.9 Å deep: 166.10", "S bonded to 4 Zn, 3.8 Å deep: 166.49"], "structure": {"about": "In Å, with z along the outward normal. The atoms with lines are numbered, and the rest of the species and the slab's nearest atoms follow.", "cell_ang": [[11.391, 0.0, 0.0], [0.0, 10.739, 0.0], [0.0, 0.0, 23.0]], "atoms": ["N1 0.00 0.00 0.00", "C2 1.28 0.23 0.70", "S3 0.15 -2.98 -0.66", "H -0.04 -1.04 -0.29", "C -1.20 0.33 0.79", "H 2.09 -0.08 0.05", "H 1.37 1.29 0.95", "H 1.29 -0.37 1.61", "H 0.00 0.50 -0.89", "H -2.08 0.21 0.16", "H -1.14 1.36 1.14", "H -1.25 -0.35 1.64", "H 1.47 -2.68 -0.77", "Zn -0.11 -3.53 -2.87", "H -3.21 -1.19 -1.68", "Zn -0.03 1.78 -3.17", "S 1.81 0.47 -2.86", "S -0.13 3.20 -1.10", "S -1.95 0.50 -2.88", "S 4.03 -2.05 -1.08", "H 1.17 3.60 -1.13", "S -3.67 -2.31 -1.05", "S 3.58 3.21 -1.00", "H 2.12 -5.55 -2.15", "S 1.99 -4.71 -3.20"]}, "run_times": ["the ground state of a slab in VASP, in PBEsol and then r²SCAN, with its answer to a field (88 atoms): 658 s on 16 vCPUs (Intel Xeon).", "the ground state of a slab in VASP, in PBEsol and then r²SCAN and then HSE06 (88 atoms): 974 s on 16 vCPUs (Intel Xeon).", "a core hole of a slab in VASP, in PBEsol and then r²SCAN, 3 runs (88 atoms): 354 to 511 s each on 16 vCPUs (AMD EPYC, Intel Xeon).", "a core hole of a slab in VASP, in PBEsol and then r²SCAN and then HSE06, 3 runs (88 atoms): 696 to 915 s each on 16 vCPUs (Intel Xeon)."]}